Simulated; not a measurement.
{"series": "decomposition of an adsorbed fragment, as the reaction changes (crystal: Si; face: (001)-2×1; cover of the other sites: none; site: neighbouring atoms of two dimers in one row; other atom's group: H)", "what_changes": "the reaction", "about": "These values are gathered from the members' own records, and the series may have further members that aren't given here. A pair of members is compared in the methods that have both. The methods disagree on it if two put it in opposite orders, each by more than any stated margin, and it's otherwise too close to tell if one is within that margin. Signs are counted likewise. A percentage is null where the mean size is within the margin. Agreement between methods doesn't show that they're right.", "quantities": [{"quantity": "the barrier from the lowest earlier minimum on the surface to the saddle, in eV", "methods_and_checks": ["Plane-wave PAW DFT on slabs in the DFT code, with no zero-point terms. A learned potential proposed the structures, r²SCAN+rVV10 converged them, and any other method is a single point on those. This sort of step missed our check against measurements. Against a barrier that we estimated from the measured lifetime of SiH₃ on Si(001) and an assumed prefactor, with zero-point terms added and the lowest of our mechanisms, r²SCAN+rVV10 was 0.34 eV too low (36% of its size). On the same structures the error was 0.34 eV (37%) in HSE06-D3(BJ), 0.53 eV (56%) in rev-vdW-DF2, 0.40 eV (43%) in RPBE. RPBE has no dispersion term, so can put a state that dispersion binds, as it does a large adsorbed molecule, far too high. The methods' agreement is therefore also counted without it."], "members": [{"member": "AsH₂* → AsH* + H*, at neighbouring atoms of two dimers in one row (Si–AsH₂ and Si–H)", "note": "Its own record lists a doubt. ", "r²SCAN+rVV10": 0.47, "HSE06-D3(BJ)": 0.5, "rev-vdW-DF2": 0.24, "RPBE": 0.35}, {"member": "BH₂* → BH* + H*, at neighbouring atoms of two dimers in one row (Si–BH₂ and Si–H)", "note": "Its own record lists a doubt. ", "r²SCAN+rVV10": 1.35, "HSE06-D3(BJ)": 1.45, "rev-vdW-DF2": 1.35, "RPBE": 1.36}, {"member": "GeH₃* → GeH₂* + H*, at neighbouring atoms of two dimers in one row (Si–GeH₃ and Si–H)", "note": "Its own record lists a doubt.", "r²SCAN+rVV10": 0.48, "HSE06-D3(BJ)": 0.47, "rev-vdW-DF2": 0.26, "RPBE": 0.4}, {"member": "Ge₂H₅* → GeH₂* + GeH₃*, at neighbouring atoms of two dimers in one row (Si–Ge₂H₅ and Si–H)", "note": "Its own record lists a doubt.", "r²SCAN+rVV10": 0.76, "HSE06-D3(BJ)": 0.72, "rev-vdW-DF2": 0.54, "RPBE": 0.58}, {"member": "PH₂* → PH* + H*, at neighbouring atoms of two dimers in one row (Si–PH₂ and Si–H)", "note": "Its own record lists a doubt. ", "r²SCAN+rVV10": 0.73, "HSE06-D3(BJ)": 0.8, "rev-vdW-DF2": 0.6, "RPBE": 0.72}, {"member": "SiHCl₂* → SiCl₂* + H*, at neighbouring atoms of two dimers in one row (Si–SiHCl₂ and Si–H)", "note": "Its value was withheld."}, {"member": "SiHCl₂* → SiHCl* + Cl*, at neighbouring atoms of two dimers in one row (Si–SiHCl₂ and Si–H)", "note": "Its own record lists a doubt. Its path was built on a form of the surface that lies above the prepared one, by 0.18 eV in r²SCAN+rVV10.", "r²SCAN+rVV10": 1.02, "HSE06-D3(BJ)": 1.05, "rev-vdW-DF2": 0.77, "RPBE": 0.84}, {"member": "SiH₂CH₃* → SiH(CH₃)* + H*, at neighbouring atoms of two dimers in one row (Si–SiH₂CH₃ and Si–H)", "note": "Its own record says why its value may be off, so it's left out here."}, {"member": "SiH₂CH₃* → SiH₂* + CH₃*, at neighbouring atoms of two dimers in one row (Si–SiH₂CH₃ and Si–H)", "note": "Its own record lists a doubt. In one of its states a bare dimer is flat, and the methods disagree on what that costs.", "r²SCAN+rVV10": 1.14, "HSE06-D3(BJ)": 1.13, "rev-vdW-DF2": 0.97, "RPBE": 1.17}, {"member": "SiH₃* → SiH₂* + H*, at neighbouring atoms of two dimers in one row (Si–SiH₃ and Si–H)", "note": "Its own record lists a doubt.", "r²SCAN+rVV10": 0.63, "HSE06-D3(BJ)": 0.63, "rev-vdW-DF2": 0.45, "RPBE": 0.58}, {"member": "Si₂H₅* → SiH₂* + SiH₃*, at neighbouring atoms of two dimers in one row (Si–Si₂H₅ and Si–H)", "note": "Its own record lists a doubt. In one of its states a bare dimer is flat, and the methods disagree on what that costs.", "r²SCAN+rVV10": 0.74, "HSE06-D3(BJ)": 0.85, "rev-vdW-DF2": 0.91, "RPBE": 1.11}], "agreement": {"margin": 0.03, "all methods but RPBE": {"on_each_member's_sign": {"agree": 9, "disagree": 0}, "on_each_pair's_order": {"agree": 31, "disagree": 1, "too_close_to_tell": 4}}, "all methods": {"on_each_member's_sign": {"agree": 9, "disagree": 0}, "on_each_pair's_order": {"agree": 30, "disagree": 1, "too_close_to_tell": 5}}, "HSE06-D3(BJ) against r²SCAN+rVV10": {"on_each_member's_sign": {"agree": 9, "disagree": 0}, "on_each_pair's_order": {"agree": 32, "disagree": 0, "too_close_to_tell": 4}, "mean_difference": 0.0311, "mean_absolute_difference_as_percent_of_the_mean_size": 5.5, "mean_absolute_difference_in_changes_between_members_as_percent_of_their_mean_size": 17.7}, "rev-vdW-DF2 against r²SCAN+rVV10": {"on_each_member's_sign": {"agree": 9, "disagree": 0}, "on_each_pair's_order": {"agree": 31, "disagree": 1, "too_close_to_tell": 4}, "mean_difference": -0.137, "mean_absolute_difference_as_percent_of_the_mean_size": 21.4, "mean_absolute_difference_in_changes_between_members_as_percent_of_their_mean_size": 41.2}, "RPBE against r²SCAN+rVV10": {"on_each_member's_sign": {"agree": 9, "disagree": 0}, "on_each_pair's_order": {"agree": 30, "disagree": 1, "too_close_to_tell": 5}, "mean_difference": -0.0233, "mean_absolute_difference_as_percent_of_the_mean_size": 14.1, "mean_absolute_difference_in_changes_between_members_as_percent_of_their_mean_size": 50.1}}}, {"quantity": "the largest rise on the whole way from the reactants to the products, any desorption included, in eV", "methods_and_checks": ["Plane-wave PAW DFT on slabs in the DFT code, with no zero-point terms. A learned potential proposed the structures, r²SCAN+rVV10 converged them, and any other method is a single point on those. This sort of step missed our check against measurements. Against a barrier that we estimated from the measured lifetime of SiH₃ on Si(001) and an assumed prefactor, with zero-point terms added and the lowest of our mechanisms, r²SCAN+rVV10 was 0.34 eV too low (36% of its size). On the same structures the error was 0.34 eV (37%) in HSE06-D3(BJ), 0.53 eV (56%) in rev-vdW-DF2, 0.40 eV (43%) in RPBE. RPBE has no dispersion term, so can put a state that dispersion binds, as it does a large adsorbed molecule, far too high. The methods' agreement is therefore also counted without it."], "members": [{"member": "AsH₂* → AsH* + H*, at neighbouring atoms of two dimers in one row (Si–AsH₂ and Si–H)", "note": "Its own record lists a doubt. ", "r²SCAN+rVV10": 0.47, "HSE06-D3(BJ)": 0.5, "rev-vdW-DF2": 0.24, "RPBE": 0.35}, {"member": "BH₂* → BH* + H*, at neighbouring atoms of two dimers in one row (Si–BH₂ and Si–H)", "note": "Its own record lists a doubt. ", "r²SCAN+rVV10": 1.35, "HSE06-D3(BJ)": 1.45, "rev-vdW-DF2": 1.35, "RPBE": 1.36}, {"member": "GeH₃* → GeH₂* + H*, at neighbouring atoms of two dimers in one row (Si–GeH₃ and Si–H)", "note": "Its own record lists a doubt.", "r²SCAN+rVV10": 0.48, "HSE06-D3(BJ)": 0.47, "rev-vdW-DF2": 0.26, "RPBE": 0.4}, {"member": "Ge₂H₅* → GeH₂* + GeH₃*, at neighbouring atoms of two dimers in one row (Si–Ge₂H₅ and Si–H)", "note": "Its own record lists a doubt.", "r²SCAN+rVV10": 0.76, "HSE06-D3(BJ)": 0.72, "rev-vdW-DF2": 0.54, "RPBE": 0.58}, {"member": "PH₂* → PH* + H*, at neighbouring atoms of two dimers in one row (Si–PH₂ and Si–H)", "note": "Its own record lists a doubt. ", "r²SCAN+rVV10": 0.73, "HSE06-D3(BJ)": 0.8, "rev-vdW-DF2": 0.6, "RPBE": 0.72}, {"member": "SiHCl₂* → SiCl₂* + H*, at neighbouring atoms of two dimers in one row (Si–SiHCl₂ and Si–H)", "note": "Its value was withheld."}, {"member": "SiHCl₂* → SiHCl* + Cl*, at neighbouring atoms of two dimers in one row (Si–SiHCl₂ and Si–H)", "note": "Its own record lists a doubt. Its path was built on a form of the surface that lies above the prepared one, by 0.18 eV in r²SCAN+rVV10.", "r²SCAN+rVV10": 1.02, "HSE06-D3(BJ)": 1.05, "rev-vdW-DF2": 0.77, "RPBE": 0.84}, {"member": "SiH₂CH₃* → SiH(CH₃)* + H*, at neighbouring atoms of two dimers in one row (Si–SiH₂CH₃ and Si–H)", "note": "Its own record says why its value may be off, so it's left out here."}, {"member": "SiH₂CH₃* → SiH₂* + CH₃*, at neighbouring atoms of two dimers in one row (Si–SiH₂CH₃ and Si–H)", "note": "Its own record lists a doubt. In one of its states a bare dimer is flat, and the methods disagree on what that costs.", "r²SCAN+rVV10": 1.14, "HSE06-D3(BJ)": 1.13, "rev-vdW-DF2": 0.97, "RPBE": 1.17}, {"member": "SiH₃* → SiH₂* + H*, at neighbouring atoms of two dimers in one row (Si–SiH₃ and Si–H)", "note": "Its own record lists a doubt.", "r²SCAN+rVV10": 0.63, "HSE06-D3(BJ)": 0.63, "rev-vdW-DF2": 0.45, "RPBE": 0.58}, {"member": "Si₂H₅* → SiH₂* + SiH₃*, at neighbouring atoms of two dimers in one row (Si–Si₂H₅ and Si–H)", "note": "Its own record lists a doubt. In one of its states a bare dimer is flat, and the methods disagree on what that costs.", "r²SCAN+rVV10": 0.74, "HSE06-D3(BJ)": 0.85, "rev-vdW-DF2": 0.91, "RPBE": 1.11}], "agreement": {"margin": 0.03, "all methods but RPBE": {"on_each_member's_sign": {"agree": 9, "disagree": 0}, "on_each_pair's_order": {"agree": 31, "disagree": 1, "too_close_to_tell": 4}}, "all methods": {"on_each_member's_sign": {"agree": 9, "disagree": 0}, "on_each_pair's_order": {"agree": 30, "disagree": 1, "too_close_to_tell": 5}}, "HSE06-D3(BJ) against r²SCAN+rVV10": {"on_each_member's_sign": {"agree": 9, "disagree": 0}, "on_each_pair's_order": {"agree": 32, "disagree": 0, "too_close_to_tell": 4}, "mean_difference": 0.0311, "mean_absolute_difference_as_percent_of_the_mean_size": 5.5, "mean_absolute_difference_in_changes_between_members_as_percent_of_their_mean_size": 17.7}, "rev-vdW-DF2 against r²SCAN+rVV10": {"on_each_member's_sign": {"agree": 9, "disagree": 0}, "on_each_pair's_order": {"agree": 31, "disagree": 1, "too_close_to_tell": 4}, "mean_difference": -0.137, "mean_absolute_difference_as_percent_of_the_mean_size": 21.4, "mean_absolute_difference_in_changes_between_members_as_percent_of_their_mean_size": 41.2}, "RPBE against r²SCAN+rVV10": {"on_each_member's_sign": {"agree": 9, "disagree": 0}, "on_each_pair's_order": {"agree": 30, "disagree": 1, "too_close_to_tell": 5}, "mean_difference": -0.0233, "mean_absolute_difference_as_percent_of_the_mean_size": 14.1, "mean_absolute_difference_in_changes_between_members_as_percent_of_their_mean_size": 50.1}}}, {"quantity": "the reaction energy, in eV", "methods_and_checks": ["Plane-wave PAW DFT on slabs in the DFT code, with no zero-point terms. A learned potential proposed the structures, r²SCAN+rVV10 converged them, and any other method is a single point on those. This sort of step missed our check against measurements. Against a barrier that we estimated from the measured lifetime of SiH₃ on Si(001) and an assumed prefactor, with zero-point terms added and the lowest of our mechanisms, r²SCAN+rVV10 was 0.34 eV too low (36% of its size). On the same structures the error was 0.34 eV (37%) in HSE06-D3(BJ), 0.53 eV (56%) in rev-vdW-DF2, 0.40 eV (43%) in RPBE. RPBE has no dispersion term, so can put a state that dispersion binds, as it does a large adsorbed molecule, far too high. The methods' agreement is therefore also counted without it."], "members": [{"member": "AsH₂* → AsH* + H*, at neighbouring atoms of two dimers in one row (Si–AsH₂ and Si–H)", "note": "Its own record lists a doubt. ", "r²SCAN+rVV10": -1.37, "HSE06-D3(BJ)": -1.33, "rev-vdW-DF2": -1.38, "RPBE": -1.3}, {"member": "BH₂* → BH* + H*, at neighbouring atoms of two dimers in one row (Si–BH₂ and Si–H)", "note": "Its own record lists a doubt. ", "r²SCAN+rVV10": -0.75, "HSE06-D3(BJ)": -0.66, "rev-vdW-DF2": -0.61, "RPBE": -0.62}, {"member": "GeH₃* → GeH₂* + H*, at neighbouring atoms of two dimers in one row (Si–GeH₃ and Si–H)", "note": "Its own record lists a doubt.", "r²SCAN+rVV10": -1.02, "HSE06-D3(BJ)": -0.96, "rev-vdW-DF2": -1.02, "RPBE": -0.95}, {"member": "Ge₂H₅* → GeH₂* + GeH₃*, at neighbouring atoms of two dimers in one row (Si–Ge₂H₅ and Si–H)", "note": "Its own record lists a doubt.", "r²SCAN+rVV10": -0.85, "HSE06-D3(BJ)": -0.83, "rev-vdW-DF2": -0.76, "RPBE": -0.81}, {"member": "PH₂* → PH* + H*, at neighbouring atoms of two dimers in one row (Si–PH₂ and Si–H)", "note": "Its own record lists a doubt. ", "r²SCAN+rVV10": -1.15, "HSE06-D3(BJ)": -1.07, "rev-vdW-DF2": -1.15, "RPBE": -1.09}, {"member": "SiHCl₂* → SiCl₂* + H*, at neighbouring atoms of two dimers in one row (Si–SiHCl₂ and Si–H)", "note": "Its own record lists a doubt. Its path was built on a form of the surface that lies above the prepared one, by 0.18 eV in r²SCAN+rVV10. In RPBE another of its products lies lower.", "r²SCAN+rVV10": -0.88, "HSE06-D3(BJ)": -0.79, "rev-vdW-DF2": -0.73, "RPBE": -0.75}, {"member": "SiHCl₂* → SiHCl* + Cl*, at neighbouring atoms of two dimers in one row (Si–SiHCl₂ and Si–H)", "note": "Its own record lists a doubt. Its path was built on a form of the surface that lies above the prepared one, by 0.18 eV in r²SCAN+rVV10.", "r²SCAN+rVV10": -0.81, "HSE06-D3(BJ)": -0.75, "rev-vdW-DF2": -0.7, "RPBE": -0.78}, {"member": "SiH₂CH₃* → SiH(CH₃)* + H*, at neighbouring atoms of two dimers in one row (Si–SiH₂CH₃ and Si–H)", "note": "Its own record lists a doubt. In one of its states a bare dimer is flat, and the methods disagree on what that costs.", "r²SCAN+rVV10": -0.9, "HSE06-D3(BJ)": -0.8, "rev-vdW-DF2": -0.63, "RPBE": -0.51}, {"member": "SiH₂CH₃* → SiH₂* + CH₃*, at neighbouring atoms of two dimers in one row (Si–SiH₂CH₃ and Si–H)", "note": "Its own record lists a doubt. In one of its states a bare dimer is flat, and the methods disagree on what that costs.", "r²SCAN+rVV10": -0.93, "HSE06-D3(BJ)": -0.85, "rev-vdW-DF2": -0.69, "RPBE": -0.56}, {"member": "SiH₃* → SiH₂* + H*, at neighbouring atoms of two dimers in one row (Si–SiH₃ and Si–H)", "note": "Its own record lists a doubt.", "r²SCAN+rVV10": -0.93, "HSE06-D3(BJ)": -0.87, "rev-vdW-DF2": -0.91, "RPBE": -0.85}, {"member": "Si₂H₅* → SiH₂* + SiH₃*, at neighbouring atoms of two dimers in one row (Si–Si₂H₅ and Si–H)", "note": "Its own record lists a doubt. In one of its states a bare dimer is flat, and the methods disagree on what that costs.", "r²SCAN+rVV10": -1.08, "HSE06-D3(BJ)": -1.02, "rev-vdW-DF2": -0.81, "RPBE": -0.71}], "agreement": {"margin": 0.03, "all methods but RPBE": {"on_each_member's_sign": {"agree": 11, "disagree": 0}, "on_each_pair's_order": {"agree": 41, "disagree": 6, "too_close_to_tell": 8}}, "all methods": {"on_each_member's_sign": {"agree": 11, "disagree": 0}, "on_each_pair's_order": {"agree": 36, "disagree": 12, "too_close_to_tell": 7}}, "HSE06-D3(BJ) against r²SCAN+rVV10": {"on_each_member's_sign": {"agree": 11, "disagree": 0}, "on_each_pair's_order": {"agree": 48, "disagree": 0, "too_close_to_tell": 7}, "mean_difference": 0.0673, "mean_absolute_difference_as_percent_of_the_mean_size": 6.9, "mean_absolute_difference_in_changes_between_members_as_percent_of_their_mean_size": 13.7}, "rev-vdW-DF2 against r²SCAN+rVV10": {"on_each_member's_sign": {"agree": 11, "disagree": 0}, "on_each_pair's_order": {"agree": 41, "disagree": 6, "too_close_to_tell": 8}, "mean_difference": 0.116, "mean_absolute_difference_as_percent_of_the_mean_size": 12.2, "mean_absolute_difference_in_changes_between_members_as_percent_of_their_mean_size": 64.3}, "RPBE against r²SCAN+rVV10": {"on_each_member's_sign": {"agree": 11, "disagree": 0}, "on_each_pair's_order": {"agree": 36, "disagree": 12, "too_close_to_tell": 7}, "mean_difference": 0.158, "mean_absolute_difference_as_percent_of_the_mean_size": 16.3, "mean_absolute_difference_in_changes_between_members_as_percent_of_their_mean_size": 77.5}}}]}